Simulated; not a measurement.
{"formula": "WO3", "space_group": "P2_1/c", "property": "point defect", "of": {"defect": "S on O's site", "site": ["O", "4e", 0.2238, 0.0355, 0.5055]}, "method": {"name": "r²SCAN supercell at one k-point, searched from several starting structures in PBEsol, relaxed in VASP, given its energies by single points in our DFT code, corrected for its size, and set against HSE06's band edges, with VASP's changes of energy in a larger supercell of 128 atoms", "program": "VASP 6.6.1 for the supercells' structures, with our DFT code for their energies, our DFT code for the band edges and the permittivity, and pydefect 0.10.1 for the correction", "known_error": "This sort of defect wasn't checked systematically, but donors' levels deeper than 0.1 eV were 0.4 eV from measured ones on average, and anion vacancies' 0.6 eV; formation energies were 0.5 eV off for Schottky and Frenkel pairs, nearly all in halides, and a like calculation of neutral oxygen vacancies was 0.8 eV off; those tests had no larger supercell. All those tests but the oxygen vacancies' had VASP's energies for the supercells, and not our DFT code's. The cells weren't relaxed again in our DFT code, which would usually change the energies only slightly. A capture's relaxation and emission peak are more sensitive to that."}, "notes": ["The remaining notes are on the crystal's structure and ground state.", "The gap in r²SCAN is typically 20 to 30% too narrow, by our tests."], "caution": "Some of these results are doubtful; see the notes after them.", "values": {"host_band_gap_eV": 2.9, "stable_charges": [4, 0], "further_charges_may_be_stable": true, "transition_levels": [{"charges": "+4/0", "above_valence_band_eV": 2.37, "below_conduction_band_eV": 0.53}], "formation_energy_with_fermi_level_at_valence_band_top_eV": {"+4": -7.76, "+3": -5.0, "+2": -2.86, "+1": -0.28, "0": 1.73}, "formation_energy_with_fermi_level_in_mid_gap_eV": null, "growth_for_these_energies": {"favours_the_defect": "most", "chemical_potentials_from_elements_at_0_K_eV": {"S": 0.0, "O": -2.18}, "in_equilibrium_with": ["elemental S", "solid WS₂ from the Materials Project"]}, "capture_of_a_carrier": {"charge_before": 0, "captures": "hole", "zero_phonon_line_eV": 2.02, "relaxation_energy_eV": 1.06, "mean_phonon_energy_meV": 56, "huang_rhys_factor": 18.9, "classical_barrier_to_nonradiative_capture_eV": 0.21, "emission_peak_if_radiative_eV": 0.95, "emission_width_at_300_K_eV": 0.65}}, "structure": {"cell": {"a": 7.341, "b": 7.554, "c": 10.603, "beta": 133.12}, "sites": [["W", "4e", 0.0331, 0.0301, 0.2807], ["W", "4e", 0.4688, 0.5255, 0.7168], ["O", "4e", 0.0229, 0.2406, 0.7353], ["O", "4e", 0.2134, 0.0106, 0.9951], ["O", "4e", 0.2238, 0.0355, 0.5055], ["O", "4e", 0.2787, 0.5339, 0.2787], ["O", "4e", 0.2801, 0.5336, 0.7807], ["O", "4e", 0.5026, 0.7405, 0.2206]], "relaxed_in": "r²SCAN", "starting_structure": "a measured one from the Crystallography Open Database"}, "ground_state": {"method": "r²SCAN", "program": "our DFT code", "energy_above_hull_meV_per_atom": 0, "magnetic_order": "none"}, "notes_on_the_results": {"notes": ["Charges from +4 to −2 were calculated, in a supercell of 64 atoms whose images lie 10.5 Å apart. There, at one mean-value k-point, away from Γ, VASP relaxed 114 defect structures with PBEsol, and then, with r²SCAN, the best at each charge that the defect held. A relaxation stops, often at its first step in the second functional, once it is predicted to gain under 4 meV more in the first or 8 meV in the second, and that gain is counted. One that runs out of steps may have up to 50 meV left. The size correction (after Kumagai and Oba) uses a static permittivity of 11 to over 200 by axis. Each of three sites of O had its own search through the charges. The numbers here are for the site O3, on which the defect costs least in r²SCAN, to within 0.1 eV, in mid-gap. Of the six sites that O has, only three were calculated.", "Aligned by the mean electrostatic potential, HSE06's valence-band top lies 0.67 eV below r²SCAN's, and its conduction-band bottom 0.30 eV above r²SCAN's, whose gap is 1.93 eV with the supercell's settings. These values leave out spin–orbit coupling, which narrows the ground state's gap by 0.08 eV. Unless it is said below, a deep level stays put while those edges move, so its depth changes by that edge's shift.", "The formation energies and levels are from single points in our DFT code with r²SCAN, at the same k-point, on the structures that VASP relaxed: the perfect cell's and the defect's at charges of +4, +3, +2, +1 and 0, and also as the trapped hole distorts it. The elements' energies are our DFT code's too, as the chemical potentials are. The structures, the spins, the orbitals that decide which states count, the changes in the larger supercell and the relaxation that follows a capture are VASP's. So are r²SCAN's own gap and band edges above, and the energy by which the perfect crystal traps a carrier, which therefore compares only roughly with the energies here. Any other structure's energy is VASP's, plus the two codes' difference at the nearest of those charges.", "With r²SCAN, VASP also relaxed the states that are stable or nearly so in a larger supercell, of 128 atoms whose images lie 13.0 Å apart, and corrected them likewise. That changed their energies by +0.45 eV at +4, +0.22 eV at +3, +0.28 eV at +2, +0.20 eV at +1 and +0.05 eV at 0. The results include those changes, while the structures, the relaxation that follows a capture and any other state's energy are the first cell's. Counting from the valence-band top, the first cell alone gave (+4/0) at 2.47 eV. A still larger cell might move the formation energy by up to as much again, either way.", "The level (+4/0) takes more than one electron at once (negative U), and there the charge +3 lies 0.38 eV higher, +2 lies 0.15 eV higher and +1 lies 0.36 eV higher.", "At a charge of 0, it has 2 W at 2.16 to 2.51 Å, where O had 2 W at 1.76 to 2.16 Å, and lies 0.7 Å off the site. At a charge of +4, it has 2 O at 1.60 Å, where O had 1 W at 1.76 Å, and lies 1.8 Å off the site, and one O atom has moved 0.7 Å towards the defect's site.", "At a charge of +2 it or the atoms near it can rearrange, but the best such structure that was found misses being stable by 0.15 eV where it comes nearest: it has 1 O at 1.68 Å, where O had 1 W at 1.76 Å, and lies 1.2 Å off the site, and one O atom has moved 0.7 Å towards the defect's site.", "At a charge of 0 the defect can capture a hole from the valence-band top, which frees 2.02 eV. The atoms then move, by 4.0 amu^½ Å in mass-weighted distance, and give 1.06 eV to phonons, so the emission peaks at 0.95 eV. Of that relaxation, 0.37 eV is the correction for the cell's size, mostly for the ions' polarisation beyond it. The motion and its forces are only those within the cell. By the forces that set off that motion, the phonons' mean energy is 56 meV, and so the Huang–Rhys factor is 19. That makes the band 0.58 eV wide at half its height in the cold, and 0.65 eV at 300 K. The two states' parabolas cross 0.21 eV up, which is the classical barrier to capture without light. Any error in HSE06's gap passes into these energies. This capture is at the level (+1/0), 2.02 eV above the valence-band top and 0.89 eV below the conduction-band bottom. That isn't among the levels above, since the state at a charge of +1 misses being stable by 0.36 eV where it comes nearest. In that state, with one unpaired electron and 66% of the atoms' spin on one S, it has 2 W at 2.42 to 2.54 Å and 6 O at 2.72 to 2.86 Å, where O had 2 W at 1.76 to 2.16 Å and 4 O at 2.69 to 2.74 Å, and lies 0.8 Å off the site. Stiff modes rule the phonons' mean energy, so the Huang–Rhys factor is a lower bound. The hole is taken from its band's edge, though by this method it first traps itself in this crystal, by 0.34 eV, which would lower the zero-phonon line by as much. In our tests in GaN, this method's emission peaks were 0.15 to 0.9 eV too low.", "At a charge of +4 at least one starting structure didn't settle, or rearranged the whole cell, and is left out.", "The levels on the other sites are only for information, and are from r²SCAN's energies in the first supercell, counted from HSE06's valence-band top. On O1 it costs 0.10 eV more in mid-gap, and has (+4/0) at 2.46 eV. On O5 it costs 0.67 eV more in mid-gap, and has (+4/0) at 2.35 eV.", "These numbers aren't settled, and are only for information. In mid-gap the formation energy came out at −1.96 eV.", "O₂ is taken as no richer than at 1000 K and 1 bar, and all else is at 0 K. With the Fermi level less than 1.94 eV above the valence-band top its energy is below zero, so it would form until it had pushed the Fermi level back.", "No charge more positive than +4 was calculated, though it may reach one, so a level may be missing, and the formation energy too high. An electron that might trap itself beside it wasn't sought. Only the nearest neighbours are listed, so longer bonds may be left out. An element's sites are numbered in the order in which the structure lists them. In such a compound of W, HSE06's gap may be too wide as well as too narrow, and the levels' depths err with it. The edges' error also passes into the formation energies of charged states, and of those with a shallow or localised carrier."]}, "run_times": {"this_property": ["Our DFT code, HSE06 single point with band energies (32 atoms, 3×3×3 k-mesh, bands at 6 k-points): 4.5 min on 16 vCPUs (AMD EPYC).", "Our DFT code, r²SCAN single point with band energies (32 atoms, 54 k-points, bands at 4 k-points): 7 s on 16 vCPUs (AMD EPYC).", "Our DFT code, r²SCAN single point with band energies (32 atoms, 54 k-points, bands at 12 k-points): 1.9 min on 4 vCPUs (Intel Xeon).", "Our DFT code, r²SCAN DFPT Γ-point phonons, permittivity and Born charges with their ground state (32 atoms, 36 k-points, 36-point k-mesh for the density and further k-points of its own for the field's response): 10 s on one H100 GPU.", "Our DFT code, r²SCAN DFPT Γ-point phonons with their ground state (32 atoms, 128 k-points): 2.9 min on 16 vCPUs (AMD EPYC).", "pydefect, finite-size charge corrections, 141 runs: 2 to 5 s each on 4 vCPUs, summing to 6.6 min.", "Our DFT code, r²SCAN single point, 7 runs (64 atoms, 1 k-point): from 29 s to 89 s (spin-polarised, charged cell) on 4 vCPUs (Intel Xeon), summing to 5.8 min.", "Its runs, timed or not, include those on the perfect crystal, and any on an element, but not those behind its hull of competing phases."]}}